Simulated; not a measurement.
{"formula": "Nb2Cr4Al3C3", "space_group": "C2/c", "property": "orbital make-up of the electronic states", "method": {"name": "r²SCAN, with Löwdin's projections of the states", "program": "our DFT code", "known_error": "In our tests on 61 crystals, our DFT code and VASP agreed within 0.05 eV on a centre and 1 point on a share nine times in ten, but another choice of orbitals often changes a share by 10 to 60% of itself, and typically moves a centre by 0.1 eV, or by 0.3 for an early metal's d and 0.7 for a metal's p."}, "notes": ["Our DFT code projects the states on free atoms' orbitals, made orthogonal by Löwdin's method, and our own script averages over energy, so counts and shares are approximate.", "A shell's centre is the mean energy of the middle 80% of its filled states, over all its element's atoms, and its marks are the means around their 10% and 90% points. Its count includes its share of the bonds, so a formally empty shell has one too.", "Energies are from the Fermi level, and states are counted down to −17 eV. A shell may have gaps between its marks, so its centre is a mean and needn't be a level. Weight in a distant band can pull a mark far out, and the centre too.", "Densities of states are of both spins, and are converged to about 5%, except beside narrow peaks and in dips. Those at the Fermi level are averaged over about 0.1 eV, so beside a steep edge they take in its tail.", "The rest of the states lies in shells that aren't named, such as most elements' outer s, or in no orbital, as between the atoms. Most metals' empty p shells aren't projected on, so their neighbours' counts and shares take in part of that weight.", "The remaining notes are on the crystal's structure and ground state.", "r²SCAN puts the magnetic metals Cr, Fe and Co too low in energy beside many of their compounds, so one that has been made can seem unstable, most of all where that element is among its competing phases.", "r²SCAN can give a metal moments that are too large, or that the real one lacks, and can choose the wrong order."], "structure": {"cell": {"a": 8.861, "b": 5.122, "c": 13.051, "beta": 103.24}, "sites": [["Nb", "8f", 0.0448, 0.0825, 0.8882], ["Cr", "8f", 0.1085, 0.4125, 0.0774], ["Cr", "8f", 0.2264, 0.4177, 0.4225], ["Al", "4e", 0, 0.4372, 0.25], ["Al", "8f", 0.2391, 0.1548, 0.2499], ["C", "4c", 0.25, 0.25, 0], ["C", "8f", 0.0832, 0.2493, 0.5]], "relaxed_in": "r²SCAN", "starting_structure": "a calculated one from the Open Quantum Materials Database"}, "values": {"filled_shells": {"Nb 4d": {"electrons_per_atom": 4.1, "centre_eV": -3.21, "lower_mark_eV": -7.8, "upper_mark_eV": -0.7}, "Cr 3d": {"electrons_per_atom": 5.1, "centre_eV": -2.65, "lower_mark_eV": -6.3, "upper_mark_eV": -0.5}, "Al 3p": {"electrons_per_atom": 2.3, "centre_eV": -3.79, "lower_mark_eV": -7.7, "upper_mark_eV": -1.5}, "C 2p": {"electrons_per_atom": 3.2, "centre_eV": -4.86, "lower_mark_eV": -6.4, "upper_mark_eV": -2.8}}, "states_at_the_fermi_level_per_eV_per_atom": 0.3, "mean_states_per_eV_per_atom_in_ranges_from_the_fermi_level": {"−1.5 to 0 eV": 0.56, "−0.3 to 0 eV": 0.33, "0 to 0.3 eV": 0.51, "0 to 1.5 eV": 0.62}, "shares_at_the_fermi_level_percent": {"Cr 3d": 67, "Nb 4d": 20, "Al 3p": 5, "C 2p": 3, "the rest": 4}, "states_at_the_fermi_level_per_eV_per_atom_of_its_element": {"Nb 4d": 0.36, "Cr 3d": 0.6, "Al 3p": 0.059, "C 2p": 0.036}}, "ground_state": {"method": "r²SCAN", "program": "our DFT code", "energy_above_hull_meV_per_atom": 17, "magnetic_order": "antiferromagnetic"}, "notes_on_the_results": {"notes": ["Within 1.5 eV of the Fermi level the density of states, per eV and atom and averaged over about 0.1 eV, is highest (0.85) at the upper end of that range. Within 1.5 eV of the Fermi level it is lowest (0.27) at −0.10 eV."]}, "run_times": {"this_property": ["Our DFT code, r²SCAN single point with density of states (24 atoms, 8×8×8 k-mesh, 15×15×15 k-mesh for the density of states, spin-polarised): 18 min on 16 vCPUs (AMD EPYC)."]}}